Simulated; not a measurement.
{"material": "amorphous SiO₂/largely crystalline HfO₂ with an oxide layer of 75% Tb and 25% Ca", "family": "dipole layers between amorphous silica and largely crystalline hafnia", "design": {"dopant": "Tb", "codopant": "Ca", "share": 25}, "added_cations_1e14_per_cm2": {"Ca": 1.81, "Tb": 5.44}, "method": "Learned potentials made this structure. NEP89 quenched the two films, and PET-MAD relaxed them, and then, with every mass set to 25 u, melted the middle of the stack at 5000 K, held it at 3200 K for 4.5 ps, cooled it to 1400 K in 9 ps and then to 100 K, and relaxed it. r²SCAN in our DFT code at 500 eV (PAW, Γ point, dipole correction) then relaxed it for up to 12 steps, towards 0.12 eV/Å. Atoms tagged 0 stayed where the potentials put them, and those tagged 2 moved as one body. The undoped stacks' and crystalline oxides' values were calculated beforehand in our DFT code, with the same PAW files. A threshold shift is the vacuum step of a blank, which is the same stack with a layer of HfO₂, less this stack's. The learned potential is poor for open 4f shells, so it melted Y in place of Tb, and only the DFT relaxation tells the two apart. There Tb is trivalent, with its 4f electrons held in the core, so their levels are left out of the gap.", "check_against_measurements": "This method missed its check: for six elements, differences between mean shifts were 0.32 V off, where 0.25 was allowed and predicting no change gives 0.44. That supports a large change's direction, and not its size. The other quantities are unchecked. No measured shift was compared for Ca. No measured shift was compared for Tb.", "limits": "There is no silicon channel, gate metal or fixed charge, and the layer was put at the interface by hand. The potentials have no explicit long-range electrostatics. PET-MAD's energies favour large dipoles more than r²SCAN's do, so it probably exaggerates differences between layers. The slab's free faces can set its gap. The melt's height is fixed by an assumed volume for each oxide, which the added thickness mostly repeats.", "note": "This is one small glass. Its step scatters from glass to glass by 0.6 to 1.2 V, depending on the layer, so only the mean of many is a prediction. A state's shares are as our DFT code divides it among the atoms, and another division would give other shares.", "caution": "Some of these results are doubtful; see the notes after them.", "zero_of_the_shifts": "The blank only adds HfO₂ to HfO₂, which should shift nothing, yet its vacuum step lies 0.26 ± 0.05 V from that of the stack with no layer, for an unknown cause. So the zero of these shifts is unsure by about that much, and those from the blank were mostly more negative than the measured ones.", "threshold_shift_of_all_cells_V": {"mean": -0.544, "standard_error": 0.074, "cells": 127, "mean_from_the_stack_with_no_layer": -0.282}, "r2SCAN": {"vacuum_step_hafnia_less_silica_eV": 0.761, "slab_gap_eV": 4.367, "highest_filled_state_shares": {"Si": 0.0, "O": 0.95, "Hf": 0.05, "Tb": 0.0, "Ca": 0.0}, "lowest_empty_state_shares": {"Si": 0.24, "O": 0.64, "Hf": 0.08, "Tb": 0.04, "Ca": 0.01}, "threshold_shift_V": -1.157, "largest_force_left_eV_per_angstrom": 0.641, "dopants": {"Ca": {"effective_coordination_number": 5.48, "oxygen_bond_angstrom": 2.356, "share_of_its_oxygens_on_Si": 0.18, "share_of_its_oxygens_on_Hf": 0.82}, "Tb": {"effective_coordination_number": 5.63, "oxygen_bond_angstrom": 2.3, "share_of_its_oxygens_on_Si": 0.56, "share_of_its_oxygens_on_Hf": 0.59}}, "Si_O_Si_bridges": 41, "oxygens_on_one_Si": 14, "O_O_bonds": 0}, "structure_from_the_learned_potentials": {"cell_angstrom": [10.5, 10.5, 30.0], "elements": "Si O O Si Si Si Si O O Si Si O Si O O O O O O Si O O Si O O O O Si O Si O Si O O O O O O Si O O O Si O Si O Si Si O Si O Si Si O O Si O O O O O O O Si O Si O O O O O O O O O O Hf O O O O O O Hf Hf O Hf Hf Hf Hf O Hf O O Hf Hf Hf O O O O O O Hf Hf O O O O O O O Hf O O Hf O O O O O Hf O Hf O O O O O O O Hf O Hf O Hf Hf O O O Hf O Hf Hf O O Tb O O Tb Tb O Tb Tb Ca O O Tb O O O O Ca", "tags": "1110011111001010100011011001101010001010101110000111001010011011011101011112112112111111121112112111212211211121221112212111221212211211211122111111111111111111111", "positions_angstrom": [[8.078, 0.137, 13.959], [4.014, 4.465, 10.633], [10.358, 8.513, 11.663], [3.596, 3.694, 6.702], [5.059, 10.08, 8.522], [9.112, 4.248, 11.943], [1.349, 7.659, 11.654], [6.701, 0.938, 14.202], [7.823, 9.222, 14.818], [9.89, 5.951, 16.304], [6.963, 6.134, 8.289], [6.933, 4.547, 8.58], [10.032, 10.157, 11.505], [4.485, 0.013, 5.311], [6.251, 5.141, 11.85], [4.47, 0.942, 7.826], [4.148, 0.189, 12.209], [0.477, 1.61, 7.969], [4.698, 9.013, 7.374], [1.615, 8.083, 7.161], [1.304, 7.014, 13.118], [10.116, 5.733, 9.416], [4.222, 6.594, 6.655], [0.252, 4.309, 11.594], [8.362, 3.564, 10.687], [10.227, 4.294, 7.311], [6.672, 10.283, 8.688], [3.904, 9.267, 11.39], [4.961, 2.874, 12.493], [5.058, 1.201, 6.308], [8.71, 3.627, 13.335], [3.952, 9.093, 5.91], [10.021, 10.495, 9.894], [4.401, 7.62, 5.374], [2.312, 8.982, 5.951], [0.42, 6.954, 7.088], [9.266, 0.789, 14.91], [8.428, 6.353, 7.587], [4.367, 3.195, 9.673], [5.656, 6.439, 7.397], [10.444, 8.593, 15.13], [4.059, 3.789, 8.249], [3.868, 1.734, 11.9], [3.583, 1.931, 10.311], [7.332, 3.292, 9.492], [4.502, 2.638, 5.858], [7.608, 0.792, 7.789], [0.862, 3.185, 7.786], [8.03, 2.126, 8.661], [7.196, 6.437, 11.484], [0.56, 0.606, 12.34], [0.826, 5.004, 10.214], [9.959, 5.845, 7.827], [2.048, 3.235, 6.686], [8.64, 10.3, 12.425], [10.395, 0.1, 8.222], [7.001, 6.781, 9.865], [1.39, 3.783, 9.212], [3.802, 5.15, 6.053], [4.429, 9.593, 9.891], [2.31, 8.898, 11.244], [8.996, 0.065, 7.36], [2.56, 2.244, 12.659], [4.796, 4.49, 12.036], [0.916, 9.347, 7.961], [1.367, 1.474, 13.463], [5.894, 2.723, 9.941], [7.104, 7.452, 12.734], [6.688, 1.162, 6.473], [1.649, 6.36, 10.653], [2.917, 7.122, 7.569], [8.737, 5.866, 11.84], [3.34, 7.683, 20.986], [2.781, 0.39, 17.685], [9.048, 7.403, 20.922], [6.752, 0.212, 24.689], [6.936, 5.35, 16.829], [0.472, 9.831, 17.461], [8.682, 5.988, 23.049], [6.54, 3.686, 20.384], [2.004, 0.601, 14.683], [9.946, 3.948, 22.307], [2.725, 8.154, 18.357], [9.23, 7.122, 18.94], [2.111, 6.58, 19.583], [0.695, 2.407, 16.832], [4.29, 1.341, 18.74], [9.297, 9.712, 16.449], [0.128, 2.305, 21.203], [5.28, 5.788, 23.558], [1.506, 3.452, 20.182], [5.729, 2.158, 21.574], [9.715, 4.587, 17.188], [3.593, 9.379, 23.517], [4.67, 8.483, 19.492], [10.336, 5.862, 21.81], [7.619, 7.566, 22.342], [5.506, 4.318, 17.946], [2.842, 6.331, 15.557], [5.086, 6.839, 18.453], [6.665, 4.789, 24.532], [3.286, 3.625, 15.407], [0.385, 7.489, 22.812], [5.512, 9.83, 23.498], [5.738, 5.364, 19.852], [6.499, 8.525, 20.373], [7.426, 2.654, 22.599], [6.147, 6.187, 21.717], [3.045, 3.006, 17.952], [0.729, 8.256, 20.005], [2.004, 2.451, 22.433], [0.027, 7.043, 17.31], [2.757, 0.523, 22.261], [6.078, 7.859, 23.669], [8.281, 8.571, 17.921], [7.377, 10.079, 19.225], [7.694, 5.827, 18.773], [6.398, 0.244, 21.881], [4.638, 4.075, 22.535], [3.575, 10.285, 20.179], [3.526, 6.52, 24.06], [2.971, 3.935, 21.514], [9.733, 2.738, 19.441], [1.635, 9.866, 19.067], [8.561, 9.245, 22.96], [9.905, 0.78, 22.404], [10.496, 5.509, 14.888], [8.917, 2.375, 24.638], [7.85, 0.492, 17.376], [1.853, 5.614, 22.026], [4.473, 1.266, 23.085], [0.768, 3.708, 18.37], [2.038, 5.365, 17.946], [8.195, 0.904, 23.519], [0.17, 5.705, 19.75], [10.181, 9.346, 21.674], [8.319, 4.031, 23.733], [1.162, 0.618, 20.546], [3.974, 2.339, 20.511], [9.072, 10.108, 20.128], [2.476, 7.647, 22.816], [1.471, 9.578, 22.565], [3.747, 4.904, 16.921], [2.556, 1.852, 16.242], [8.386, 6.465, 15.83], [4.751, 1.526, 16.483], [9.468, 3.006, 15.311], [5.434, 5.578, 15.612], [4.555, 8.062, 12.154], [4.893, 7.179, 14.049], [1.931, 4.934, 13.967], [3.701, 5.236, 20.053], [9.267, 7.459, 13.714], [2.078, 8.365, 16.02], [7.659, 2.805, 18.574], [0.772, 2.837, 14.112], [3.967, 5.29, 13.128], [5.806, 10.181, 16.017], [6.228, 1.319, 19.542], [5.356, 9.849, 18.188], [4.246, 8.814, 15.332], [7.447, 3.567, 16.206], [5.705, 2.901, 14.826]]}, "structure_after_r2SCAN": {"cell_angstrom": [10.5, 10.5, 30.0], "elements": "Si O O Si Si Si Si O O Si Si O Si O O O O O O Si O O Si O O O O Si O Si O Si O O O O O O Si O O O Si O Si O Si Si O Si O Si Si O O Si O O O O O O O Si O Si O O O O O O O O O O Hf O O O O O O Hf Hf O Hf Hf Hf Hf O Hf O O Hf Hf Hf O O O O O O Hf Hf O O O O O O O Hf O O Hf O O O O O Hf O Hf O O O O O O O Hf O Hf O Hf Hf O O O Hf O Hf Hf O O Tb O O Tb Tb O Tb Tb Ca O O Tb O O O O Ca", "tags": "1110011111001010100011011001101010001010101110000111001010011011011101011112112112111111121112112111212211211121221112212111221212211211211122111111111111111111111", "positions_angstrom": [[7.815, 0.094, 13.694], [3.834, 4.323, 10.584], [10.406, 8.4, 11.724], [3.596, 3.694, 6.702], [5.059, 10.08, 8.522], [9.02, 4.27, 11.894], [1.473, 7.714, 11.77], [6.498, 0.978, 13.878], [7.469, 9.213, 14.556], [9.671, 6.068, 15.974], [6.963, 6.134, 8.289], [6.933, 4.547, 8.58], [9.963, 10.013, 11.448], [4.485, 0.013, 5.311], [6.114, 5.009, 11.654], [4.47, 0.942, 7.826], [4.114, 0.06, 12.176], [0.477, 1.61, 7.969], [4.698, 9.013, 7.374], [1.615, 8.083, 7.161], [1.909, 7.43, 13.277], [10.211, 5.798, 9.409], [4.222, 6.594, 6.655], [0.153, 4.276, 11.573], [8.298, 3.516, 10.674], [10.227, 4.294, 7.311], [6.672, 10.283, 8.688], [3.842, 9.194, 11.286], [4.845, 2.764, 12.396], [5.058, 1.201, 6.308], [8.652, 3.681, 13.299], [3.952, 9.093, 5.91], [9.982, 10.388, 9.855], [4.401, 7.62, 5.374], [2.312, 8.982, 5.951], [0.42, 6.954, 7.088], [9.012, 0.706, 14.642], [8.428, 6.353, 7.587], [4.289, 3.081, 9.635], [5.656, 6.439, 7.397], [10.123, 8.694, 14.832], [4.059, 3.789, 8.249], [3.786, 1.592, 11.844], [3.53, 1.788, 10.242], [7.274, 3.268, 9.477], [4.502, 2.638, 5.858], [7.608, 0.792, 7.789], [0.862, 3.185, 7.786], [8.03, 2.126, 8.661], [6.993, 6.356, 11.387], [0.37, 0.557, 12.277], [0.832, 4.991, 10.258], [9.959, 5.845, 7.827], [2.048, 3.235, 6.686], [8.494, 10.07, 12.241], [10.395, 0.1, 8.222], [6.906, 6.809, 9.806], [1.39, 3.783, 9.212], [3.802, 5.15, 6.053], [4.42, 9.592, 9.848], [2.241, 8.944, 11.04], [8.996, 0.065, 7.36], [2.45, 2.045, 12.577], [4.667, 4.369, 11.947], [0.916, 9.347, 7.961], [1.245, 1.323, 13.402], [5.838, 2.668, 9.88], [6.799, 7.359, 12.608], [6.688, 1.162, 6.473], [1.618, 6.259, 10.961], [2.917, 7.122, 7.569], [8.567, 5.858, 11.735], [3.04, 7.505, 20.694], [2.437, 0.35, 17.439], [8.751, 7.192, 20.719], [6.426, 0.04, 24.399], [6.864, 5.283, 16.565], [0.056, 9.843, 17.265], [8.356, 5.817, 22.759], [6.173, 3.581, 20.121], [1.814, 0.393, 14.604], [9.62, 3.776, 22.017], [2.364, 8.09, 18.066], [8.953, 7.424, 18.724], [1.803, 6.471, 19.262], [0.42, 2.415, 16.743], [3.97, 1.24, 18.465], [8.963, 9.668, 16.189], [-0.17, 2.164, 20.956], [4.953, 5.617, 23.268], [1.168, 3.325, 19.886], [5.389, 2.016, 21.311], [9.454, 4.646, 16.745], [3.266, 9.208, 23.227], [4.275, 8.362, 19.155], [10.005, 5.685, 21.505], [7.292, 7.395, 22.052], [5.42, 4.246, 17.686], [2.755, 6.294, 15.454], [4.497, 6.634, 18.138], [6.338, 4.618, 24.242], [3.096, 3.653, 15.28], [0.058, 7.318, 22.523], [5.186, 9.659, 23.208], [5.491, 5.296, 19.562], [6.13, 8.312, 19.972], [7.1, 2.483, 22.309], [5.835, 6.03, 21.444], [2.983, 2.907, 17.732], [0.442, 8.101, 19.74], [1.678, 2.28, 22.143], [-0.304, 7.127, 17.072], [2.43, 0.352, 21.971], [5.751, 7.687, 23.379], [7.775, 8.487, 17.438], [6.974, 9.94, 18.873], [7.434, 5.944, 18.488], [6.071, 0.072, 21.591], [4.312, 3.904, 22.245], [3.239, 10.11, 19.898], [3.199, 6.348, 23.77], [2.662, 3.788, 21.212], [9.315, 2.674, 19.232], [1.312, 9.769, 18.768], [8.234, 9.074, 22.67], [9.578, 0.608, 22.114], [10.444, 5.892, 14.582], [8.59, 2.204, 24.348], [7.554, 0.496, 17.144], [1.526, 5.443, 21.736], [4.146, 1.094, 22.795], [0.259, 3.772, 18.213], [1.721, 5.234, 17.676], [7.868, 0.732, 23.229], [-0.191, 5.639, 19.407], [9.871, 9.129, 21.442], [7.992, 3.859, 23.444], [0.799, 0.464, 20.268], [3.621, 2.137, 20.274], [8.762, 9.44, 19.661], [2.149, 7.475, 22.526], [1.144, 9.407, 22.275], [3.599, 4.942, 16.861], [2.266, 1.917, 16.055], [8.16, 6.471, 15.44], [4.478, 1.448, 16.205], [9.232, 2.826, 15.197], [5.32, 5.541, 15.416], [4.438, 7.889, 11.87], [4.549, 7.113, 13.904], [1.834, 4.924, 13.933], [3.424, 5.036, 19.751], [8.858, 7.548, 13.512], [1.797, 8.416, 15.518], [7.237, 2.68, 18.3], [0.737, 2.682, 14.14], [3.847, 5.142, 13.043], [5.533, 10.137, 15.718], [5.911, 1.177, 19.297], [5.049, 9.728, 17.879], [3.975, 8.832, 15.062], [7.25, 3.443, 15.992], [5.435, 2.906, 14.737]]}, "notes_on_the_results": {"known_limit": "Where our DFT code holds a lanthanide's 4f shell in the core, it uses pslibrary's PAW files with an added f projector. That projector was set by agreement with VASP, so a repeat in VASP isn't wholly independent. "}, "run_times": ["melt and quench of 2 cells with the learned potential PET-MAD, 64 runs (163 atoms): 2,043 to 5,479 s each on 4 vCPUs (AMD EPYC, Intel Xeon).", "r²SCAN relaxation in our DFT code, 127 runs (163 atoms): 131 to 1,026 s each on 16 vCPUs (AMD EPYC, Intel Xeon).", "HSE06 single point in our DFT code, 4 runs (163 atoms): 568 to 912 s each on 16 vCPUs (AMD EPYC, Intel Xeon)."]}